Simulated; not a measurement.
{"formula": "Rb2TeI6", "space_group": "Fm-3m", "property": "relaxed structure and ground state", "method": {"name": "PBEsol", "program": "dft", "in_general": "The crystal is relaxed with density functional theory in a plane-wave PAW code, using PBEsol, a GGA functional, with spin. DFT starts from a learned potential's guess (PET-MAD or PET-OMat) where that lies near the starting structure, and from the starting structure too where the guess goes far. A few collinear magnetic orders are tried wherever a moment survives, and the relaxation keeps the starting symmetry unless such an order lowers it. All this is at 0 K, for perfectly ordered crystals, without zero-point energy, spin–orbit coupling, a Hubbard U or long-range dispersion forces.", "caveats": ["Spin–orbit coupling, which is left out, may narrow this gap. In our tests on 207 iodides, pooled over methods from PBE and r²SCAN to hybrids and G₀W₀, it took 0.2 eV off the gap in the median, and up to 0.5."]}, "values": {"volume_Å3_per_atom": 42.39, "density_g_per_cm3": 4.61, "formation_energy_eV_per_atom": -0.762, "band_gap_eV": 1.07, "least_direct_gap_eV": 1.48, "magnetic_order": "none"}, "structure": {"cell": {"a": 11.513}, "sites": [["Rb", "8c", 0.25, 0.25, 0.25], ["Te", "4a", 0, 0, 0], ["I", "24e", 0.2541, 0, 0]], "relaxed_in": "PBEsol", "starting_structure": "a calculated one from the Materials Cloud three-dimensional crystals database, as copied in the data set Massive Atomic Diversity", "before_relaxation": {"space_group": "Fm-3m", "cell": {"a": 11.494}, "sites": [["Rb", "8c", 0.25, 0.25, 0.25], ["Te", "4a", 0, 0, 0], ["I", "24e", 0.2546, 0, 0]]}}, "notes_on_the_results": {"notes": ["Relaxed Rb₂TeI₆: space group Fm-3m, 9 atoms in the primitive cell, 42.39 Å³ per atom, 4.61 g/cm³", "Neighbours: Rb has 12 I at 4.07 Å [RbI₁₂ cuboctahedron]. Te has 6 I at 2.93 Å [TeI₆ octahedron]. I has 1 Te at 2.93 Å and 4 Rb at 4.07 Å.", "Formation energy: −0.762 eV per atom, from bcc Rb (space group Im-3m), trigonal Te (space group P3_121) and solid I₂ (space group Cmce).", "Magnetism: no moments survive from a start with parallel spins.", "Band gap (PBEsol): 1.07 eV, indirect, from Γ to L. The least direct gap is 1.48 eV, at L. Spin–orbit coupling, which is left out, may narrow this gap. In our tests on 207 iodides, pooled over methods from PBE and r²SCAN to hybrids and G₀W₀, it took 0.2 eV off the gap in the median, and up to 0.5."]}, "run_times": {"this_calculation": ["PBEsol single point (9 atoms, 3×3×3 k-mesh, spin-polarised): 6 s on 4 vCPUs (AMD EPYC).", "PBEsol relaxation, 2 runs (9 atoms): 6 s (3×3×3 k-mesh, 6 steps) and 16 s (5×5×5 k-mesh, 5 steps) on 4 vCPUs.", "PBEsol single point with band energies, 2 runs (9 atoms, 3×3×3 k-mesh): 7 s (bands at 22 k-points) and 8 s (bands at 13 k-points) on 4 vCPUs.", "Together these used 2.9 vCPU-minutes."]}}